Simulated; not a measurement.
{"formula": "MgRh6Zn5", "space_group": "Immm", "property": "orbital make-up of the electronic states", "method": {"name": "r²SCAN, with Löwdin's projections of the states", "program": "our DFT code", "known_error": "In our tests on 61 crystals, our DFT code and VASP agreed within 0.05 eV on a centre and 1 point on a share nine times in ten, but another choice of orbitals often changes a share by 10 to 60% of itself, and typically moves a centre by 0.1 eV, or by 0.3 for an early metal's d and 0.7 for a metal's p."}, "notes": ["Our DFT code projects the states on free atoms' orbitals, made orthogonal by Löwdin's method, and our own script averages over energy, so counts and shares are approximate.", "A shell's centre is the mean energy of the middle 80% of its filled states, over all its element's atoms, and its marks are the means around their 10% and 90% points. Its count includes its share of the bonds, so a formally empty shell has one too.", "In our tests against measurement (in arXiv:1505.05245 and arXiv:2007.11150), r²SCAN put the d states of Zn and Cd 1.6 to 3.2 eV too high.", "Energies are from the Fermi level, and states are counted down to −12 eV, or −17 for Zn 3d. A shell may have gaps between its marks, so its centre is a mean and needn't be a level. Weight in a distant band can pull a mark far out, and the centre too.", "Densities of states are of both spins, and are converged to about 5%, except beside narrow peaks and in dips. Those at the Fermi level are averaged over about 0.1 eV, so beside a steep edge they take in its tail.", "The rest of the states lies in shells that aren't named, such as most elements' outer s, or in no orbital, as between the atoms. Most metals' empty p shells aren't projected on, so their neighbours' counts and shares take in part of that weight."], "structure": {"cell": {"a": 4.244, "b": 6.006, "c": 12.724}, "sites": [["Mg", "2a", 0, 0, 0], ["Rh", "4h", 0, 0.2409, 0.5], ["Rh", "8l", 0, 0.2546, 0.1696], ["Zn", "2d", 0.5, 0, 0.5], ["Zn", "4i", 0, 0, 0.3323], ["Zn", "4j", 0.5, 0, 0.1626]], "relaxed_in": "r²SCAN", "starting_structure": "a calculated one from the Alexandria database"}, "values": {"filled_shells": {"Rh 4d": {"electrons_per_atom": 8.7, "centre_eV": -1.88, "lower_mark_eV": -4.4, "upper_mark_eV": -0.4}, "Zn 3d": {"electrons_per_atom": 10.0, "centre_eV": -6.66, "lower_mark_eV": -7.0, "upper_mark_eV": -5.8}}, "states_at_the_fermi_level_per_eV_per_atom": 0.51, "mean_states_per_eV_per_atom_in_ranges_from_the_fermi_level": {"−1.5 to 0 eV": 1.37, "−0.3 to 0 eV": 0.95, "0 to 0.3 eV": 0.42, "0 to 1.5 eV": 0.25}, "shares_at_the_fermi_level_percent": {"Rh 4d": 73, "Zn 3d": 2, "the rest": 25}, "states_at_the_fermi_level_per_eV_per_atom_of_its_element": {"Rh 4d": 0.74, "Zn 3d": 0.025}}, "ground_state": {"method": "r²SCAN", "program": "our DFT code", "energy_above_hull_meV_per_atom": 0, "magnetic_order": "none"}, "notes_on_the_results": {"notes": ["Within 1.5 eV of the Fermi level the density of states, per eV and atom and averaged over about 0.1 eV, is highest (1.82) at −0.60 eV. It stays above half of that from −1.83 to −0.18 eV, which reaches beyond those 1.5 eV. Within 1.5 eV of the Fermi level it is lowest (0.13) at +1.05 eV."]}, "run_times": {"this_property": ["Our DFT code, r²SCAN single point with density of states (12 atoms, 9×9×9 k-mesh, 16×16×16 k-mesh for the density of states): 63 s on 16 vCPUs (AMD EPYC)."]}}